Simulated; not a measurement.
{"material": "amorphous SiO₂/largely crystalline HfO₂ with an oxide layer of 75% Ti and 25% Mo", "family": "dipole layers between amorphous silica and largely crystalline hafnia", "design": {"dopant": "Ti", "codopant": "Mo", "share": 25}, "added_cations_1e14_per_cm2": {"Mo": 1.81, "Ti": 5.44}, "method": "Learned potentials made this structure. NEP89 quenched the two films, and PET-MAD relaxed them, and then, with every mass set to 25 u, melted the middle of the stack at 5000 K, held it at 3200 K for 4.5 ps, cooled it to 1400 K in 9 ps and then to 100 K, and relaxed it. r²SCAN at 500 eV (PAW, Γ point, dipole correction) then relaxed it for up to 12 steps, towards 0.12 eV/Å. Atoms tagged 0 stayed where the potentials put them, and those tagged 2 moved as one body. The undoped stacks' and crystalline oxides' values were calculated beforehand in the DFT code, with the same PAW files. A threshold shift is the vacuum step of a blank, which is the same stack with a layer of HfO₂, less this stack's.", "check_against_measurements": "This method missed its check: for six elements, differences between mean shifts were 0.32 V off, where 0.25 was allowed and predicting no change gives 0.44. That supports a large change's direction, and not its size. The other quantities are unchecked. No measured shift was compared for Mo. Measured with Ti alone, in other stacks: about +0.25 V for 1 nm of its oxide (Maeng et al., Applied Physics Letters 96, 082905, 2010).", "limits": "There is no silicon channel, gate metal or fixed charge, and the layer was put at the interface by hand. The potentials have no explicit long-range electrostatics. PET-MAD's energies favour large dipoles more than r²SCAN's do, so it probably exaggerates differences between layers. The slab's free faces can set its gap. The melt's height is fixed by an assumed volume for each oxide, which the added thickness mostly repeats.", "note": "This is one small glass. Its step scatters from glass to glass by 0.6 to 1.2 V, depending on the layer, so only the mean of many is a prediction. A state's shares are as the DFT code divides it among the atoms, and another division would give other shares.", "zero_of_the_shifts": "The blank only adds HfO₂ to HfO₂, which should shift nothing, yet its vacuum step lies 0.26 ± 0.05 V from that of the stack with no layer, for an unknown cause. So the zero of these shifts is unsure by about that much, and those from the blank were mostly more negative than the measured ones. This layer's mean shift is negative from the blank and positive from the stack with no layer, so the calculation doesn't show which way it moves a threshold.", "threshold_shift_of_all_cells_V": {"mean": -0.128, "standard_error": 0.061, "cells": 125, "mean_from_the_stack_with_no_layer": 0.131}, "r2SCAN": {"vacuum_step_hafnia_less_silica_eV": -0.718, "slab_gap_eV": 1.719, "highest_filled_state_shares": {"O": 0.96, "Si": 0.0, "Hf": 0.04, "Ti": 0.0, "Mo": 0.0}, "lowest_empty_state_shares": {"O": 0.38, "Si": 0.02, "Hf": 0.0, "Ti": 0.06, "Mo": 0.54}, "threshold_shift_V": -1.107, "largest_force_left_eV_per_angstrom": 0.075, "dopants": {"Mo": {"effective_coordination_number": 4.2, "oxygen_bond_angstrom": 1.794, "share_of_its_oxygens_on_Si": 0.33, "share_of_its_oxygens_on_Hf": 0.33}, "Ti": {"effective_coordination_number": 4.32, "oxygen_bond_angstrom": 1.854, "share_of_its_oxygens_on_Si": 0.14, "share_of_its_oxygens_on_Hf": 0.68}}, "Si_O_Si_bridges": 42, "oxygens_on_one_Si": 12, "O_O_bonds": 0}, "structure_from_the_learned_potentials": {"cell_angstrom": [10.5, 10.5, 29.0], "elements": "O Si O O O O O O Si Si O O O Si O O O Si O O Si O O O Si Si O Si Si Si Si O O O O O O Si Si O Si O Si O O O O O Si Si O O O Si O O O Si O O Si O Si O O Si Si O O O O O Hf O O O Hf O O O O O O O O O Hf O Hf O O O O O O O Hf O O O O O Hf O Hf O O O Hf O Hf Hf Hf O O O Hf O Hf Hf O O O Hf Hf O Hf O Hf O O Hf O O O Hf O Hf Hf Hf O Hf O O O Ti O O O Ti Ti O O Ti O O O O O O O O Mo O Mo Ti O Ti O O", "tags": "11000011000111110101000110110001100010001001010111000100100101010110100021211122221122221212212211122111121222221212111121122122212211111212211111111111111111111111111111", "positions_angstrom": [[9.478, 4.417, 14.39], [0.776, 1.113, 9.138], [7.84, 9.416, 5.518], [8.157, 5.403, 7.307], [1.144, 0.239, 5.765], [3.814, 4.537, 5.505], [7.382, 9.35, 10.448], [6.845, 1.04, 9.502], [5.002, 1.686, 6.04], [2.759, 5.348, 6.468], [5.724, 2.92, 5.294], [4.641, 1.421, 11.855], [4.878, 9.937, 9.978], [4.656, 10.331, 11.529], [6.577, 5.941, 12.161], [4.053, 6.602, 12.277], [7.448, 3.324, 8.816], [9.705, 5.157, 11.072], [1.737, 1.59, 7.887], [3.31, 9.629, 11.984], [8.158, 5.497, 5.68], [0.932, 2.723, 5.567], [3.029, 6.828, 5.886], [9.21, 5.183, 9.564], [2.45, 0.9, 17.555], [9.995, 9.21, 8.57], [9.891, 8.36, 9.902], [1.06, 3.122, 11.222], [6.322, 9.556, 6.084], [4.019, 7.942, 6.502], [8.679, 4.283, 8.358], [5.159, 5.745, 9.916], [8.73, 4.236, 11.968], [1.177, 5.092, 6.367], [6.14, 9.698, 7.702], [0.122, 8.522, 5.522], [1.23, 0.181, 13.021], [4.744, 5.787, 8.364], [5.435, 4.437, 5.749], [9.903, 0.354, 8.62], [5.13, 5.647, 11.553], [5.652, 0.36, 5.424], [0.051, 3.935, 6.144], [4.698, 4.132, 12.053], [9.838, 3.474, 7.539], [4.979, 2.972, 9.794], [8.956, 8.503, 7.558], [1.463, 0.133, 10.297], [1.754, 9.883, 11.73], [6.178, 2.36, 8.904], [4.578, 7.365, 7.939], [5.369, 8.294, 5.67], [9.338, 4.465, 5.191], [10.102, 8.062, 11.442], [8.583, 6.984, 5.28], [2.973, 9.179, 6.411], [9.777, 7.656, 18.351], [1.333, 9.26, 6.368], [5.412, 1.902, 7.585], [2.63, 2.846, 11.132], [9.041, 8.372, 5.936], [5.844, 9.777, 12.482], [1.845, 1.586, 6.267], [9.568, 6.593, 11.806], [5.596, 4.886, 7.311], [4.24, 2.842, 11.214], [6.376, 10.003, 9.318], [3.397, 1.702, 5.857], [1.145, 8.366, 11.786], [3.217, 5.222, 8.051], [0.969, 8.95, 7.925], [6.674, 5.241, 5.05], [6.406, 7.772, 23.523], [0.752, 4.702, 11.083], [10.362, 6.033, 23.897], [7.84, 9.841, 16.809], [8.122, 6.015, 18.592], [9.041, 2.61, 20.24], [2.304, 9.529, 23.944], [5.109, 9.521, 23.893], [2.623, 4.274, 22.12], [10.403, 4.285, 21.934], [3.918, 9.468, 20.339], [7.052, 7.445, 19.583], [2.305, 6.024, 23.938], [7.879, 0.775, 22.133], [6.405, 0.772, 23.52], [7.551, 9.526, 23.95], [0.047, 4.266, 19.87], [10.41, 0.776, 21.937], [6.603, 5.061, 15.269], [10.355, 2.536, 23.888], [2.628, 0.774, 22.129], [9.198, 1.213, 18.081], [5.16, 7.766, 21.935], [7.881, 7.779, 22.139], [0.992, 1.104, 14.702], [1.182, 5.842, 13.537], [7.735, 10.003, 14.182], [5.152, 4.271, 21.927], [2.299, 2.528, 23.939], [2.892, 5.206, 15.401], [4.859, 0.725, 19.779], [7.611, 7.361, 17.098], [3.812, 9.031, 16.452], [10.411, 7.79, 21.944], [1.497, 3.068, 15.045], [7.875, 4.28, 22.127], [3.743, 6.023, 22.41], [7.546, 2.526, 23.939], [8.993, 6.029, 22.423], [1.155, 4.278, 23.517], [7.761, 5.505, 13.657], [5.158, 0.768, 21.932], [6.767, 4.612, 18.852], [5.108, 6.017, 23.889], [5.042, 7.864, 19.76], [1.316, 5.743, 19.012], [7.976, 9.082, 18.746], [2.967, 6.561, 13.919], [5.104, 2.524, 23.886], [7.99, 7.316, 14.333], [9.172, 9.809, 20.143], [1.161, 7.779, 23.527], [1.156, 0.778, 23.522], [4.187, 4.297, 17.82], [3.744, 9.525, 22.416], [7.551, 6.022, 23.948], [8.988, 2.529, 22.414], [6.175, 2.213, 19.271], [10.361, 9.537, 23.908], [3.739, 2.525, 22.409], [3.947, 0.329, 17.939], [4.275, 6.007, 20.201], [3.886, 2.497, 20.285], [7.896, 2.814, 18.526], [6.299, 9.867, 19.334], [6.401, 4.273, 23.515], [10.48, 0.967, 19.782], [8.997, 9.529, 22.428], [2.629, 7.777, 22.132], [4.916, 4.131, 19.655], [1.947, 8.182, 17.469], [9.148, 5.806, 20.296], [2.456, 0.293, 15.997], [9.029, 2.77, 13.197], [0.323, 2.42, 9.963], [0.327, 2.617, 12.585], [7.212, 3.117, 13.7], [3.341, 3.655, 16.39], [6.409, 3.296, 15.304], [8.2, 1.201, 12.132], [4.487, 7.906, 17.895], [0.731, 4.75, 14.863], [9.478, 1.747, 14.668], [1.364, 0.262, 18.558], [0.42, 6.013, 16.311], [10.398, 10.448, 15.965], [2.325, 2.488, 17.429], [4.653, 2.814, 15.468], [5.528, 8.782, 15.491], [2.903, 8.174, 14.919], [7.688, 10.058, 12.4], [1.065, 2.622, 19.928], [0.806, 6.938, 17.786], [8.872, 0.763, 16.272], [9.326, 4.335, 18.165], [7.257, 8.389, 15.605], [7.505, 2.388, 16.525], [9.24, 9.081, 12.334]]}, "structure_after_r2SCAN": {"cell_angstrom": [10.5, 10.5, 29.0], "elements": "O Si O O O O O O Si Si O O O Si O O O Si O O Si O O O Si Si O Si Si Si Si O O O O O O Si Si O Si O Si O O O O O Si Si O O O Si O O O Si O O Si O Si O O Si Si O O O O O Hf O O O Hf O O O O O O O O O Hf O Hf O O O O O O O Hf O O O O O Hf O Hf O O O Hf O Hf Hf Hf O O O Hf O Hf Hf O O O Hf Hf O Hf O Hf O O Hf O O O Hf O Hf Hf Hf O Hf O O O Ti O O O Ti Ti O O Ti O O O O O O O O Mo O Mo Ti O Ti O O", "tags": "11000011000111110101000110110001100010001001010111000100100101010110100021211122221122221212212211122111121222221212111121122122212211111212211111111111111111111111111111", "positions_angstrom": [[9.403, 4.53, 14.305], [0.783, 1.102, 9.135], [7.84, 9.416, 5.518], [8.157, 5.403, 7.307], [1.144, 0.239, 5.765], [3.814, 4.537, 5.505], [7.42, 9.36, 10.415], [6.866, 1.041, 9.478], [5.002, 1.686, 6.04], [2.759, 5.348, 6.468], [5.724, 2.92, 5.294], [4.674, 1.41, 11.884], [4.904, 9.952, 9.983], [4.686, 10.323, 11.54], [6.542, 5.958, 12.13], [3.997, 6.605, 12.204], [7.448, 3.324, 8.816], [9.724, 5.173, 11.049], [1.737, 1.59, 7.887], [3.328, 9.633, 11.982], [8.158, 5.497, 5.68], [0.932, 2.723, 5.567], [3.029, 6.828, 5.886], [9.251, 5.194, 9.534], [2.336, 1.066, 17.421], [9.995, 9.21, 8.57], [9.908, 8.367, 9.903], [1.055, 3.096, 11.248], [6.322, 9.556, 6.084], [4.019, 7.942, 6.502], [8.679, 4.283, 8.358], [5.157, 5.717, 9.904], [8.705, 4.258, 11.894], [1.177, 5.092, 6.367], [6.14, 9.698, 7.702], [0.122, 8.522, 5.522], [1.211, 0.201, 12.951], [4.744, 5.787, 8.364], [5.435, 4.437, 5.749], [9.903, 0.354, 8.62], [5.098, 5.642, 11.539], [5.652, 0.36, 5.424], [0.051, 3.935, 6.144], [4.686, 4.127, 12.043], [9.838, 3.474, 7.539], [4.965, 2.932, 9.801], [8.956, 8.503, 7.558], [1.504, 0.105, 10.25], [1.777, 9.887, 11.701], [6.177, 2.358, 8.904], [4.578, 7.365, 7.939], [5.369, 8.294, 5.67], [9.338, 4.465, 5.191], [10.124, 8.073, 11.441], [8.583, 6.984, 5.28], [2.973, 9.179, 6.411], [9.644, 7.78, 18.233], [1.333, 9.26, 6.368], [5.412, 1.902, 7.585], [2.624, 2.793, 11.188], [9.041, 8.372, 5.936], [5.881, 9.736, 12.461], [1.845, 1.586, 6.267], [9.562, 6.61, 11.775], [5.596, 4.886, 7.311], [4.24, 2.819, 11.232], [6.393, 10.008, 9.309], [3.397, 1.702, 5.857], [1.178, 8.358, 11.768], [3.217, 5.222, 8.051], [0.969, 8.95, 7.925], [6.674, 5.241, 5.05], [6.236, 7.939, 23.39], [0.76, 4.68, 11.095], [10.192, 6.201, 23.764], [7.783, 9.996, 16.764], [7.978, 6.158, 18.462], [8.898, 2.763, 20.113], [2.134, 9.697, 23.811], [4.939, 9.688, 23.76], [2.452, 4.442, 21.987], [10.233, 4.453, 21.8], [3.756, 9.632, 20.201], [6.885, 7.557, 19.466], [2.135, 6.191, 23.805], [7.708, 0.943, 21.999], [6.234, 0.94, 23.387], [7.38, 9.693, 23.816], [-0.099, 4.428, 19.752], [10.239, 0.944, 21.803], [6.555, 5.122, 15.204], [10.184, 2.704, 23.754], [2.458, 0.942, 21.996], [9.183, 1.46, 17.93], [4.989, 7.934, 21.802], [7.711, 7.947, 22.006], [0.902, 1.263, 14.55], [1.053, 6.002, 13.468], [7.76, 10.125, 14.139], [4.982, 4.439, 21.794], [2.128, 2.696, 23.806], [2.856, 5.364, 15.237], [4.715, 0.886, 19.669], [7.46, 7.527, 16.99], [3.72, 9.208, 16.367], [10.241, 7.958, 21.811], [1.443, 3.225, 14.957], [7.705, 4.448, 21.994], [3.573, 6.191, 22.277], [7.376, 2.693, 23.805], [8.823, 6.197, 22.29], [0.985, 4.445, 23.383], [7.721, 5.611, 13.648], [4.988, 0.935, 21.799], [6.633, 4.744, 18.718], [4.938, 6.184, 23.756], [4.888, 8.019, 19.644], [1.19, 5.913, 18.965], [7.812, 9.206, 18.673], [2.844, 6.721, 13.803], [4.933, 2.692, 23.752], [7.855, 7.449, 14.246], [9.022, 9.99, 20.002], [0.99, 7.947, 23.394], [0.985, 0.946, 23.388], [4.1, 4.455, 17.675], [3.574, 9.692, 22.282], [7.38, 6.19, 23.814], [8.818, 2.697, 22.28], [6.061, 2.362, 19.204], [10.19, 9.705, 23.774], [3.569, 2.693, 22.276], [3.83, 0.478, 17.804], [4.117, 6.16, 20.066], [3.734, 2.665, 20.138], [7.758, 2.971, 18.416], [6.144, 10.005, 19.235], [6.23, 4.441, 23.382], [10.368, 1.137, 19.663], [8.827, 9.697, 22.294], [2.459, 7.944, 21.998], [4.786, 4.29, 19.537], [1.835, 8.341, 17.417], [8.988, 5.96, 20.162], [2.341, 0.476, 15.86], [8.895, 2.8, 13.092], [0.333, 2.396, 9.981], [0.296, 2.61, 12.605], [7.136, 3.155, 13.609], [3.248, 3.811, 16.255], [6.289, 3.359, 15.203], [8.202, 1.218, 12.033], [4.388, 8.039, 17.756], [0.637, 4.881, 14.782], [9.397, 1.929, 14.621], [1.26, 0.436, 18.436], [0.374, 6.122, 16.239], [10.32, 10.578, 15.807], [2.237, 2.654, 17.315], [4.53, 2.922, 15.325], [5.462, 9.048, 15.415], [2.845, 8.313, 14.844], [7.714, 10.067, 12.356], [0.926, 2.794, 19.813], [0.699, 7.087, 17.711], [8.822, 0.906, 16.198], [9.186, 4.492, 18.036], [7.171, 8.583, 15.52], [7.344, 2.473, 16.438], [9.279, 9.106, 12.333]]}, "run_times": ["melt and quench of 2 cells with the learned potential PET-MAD, 64 runs (170 atoms): 2,052 to 5,872 s each on 4 vCPUs (AMD EPYC, Intel Xeon).", "r²SCAN relaxation, 127 runs (170 atoms): 117 to 719 s each on 16 vCPUs (AMD EPYC, Intel Xeon).", "HSE06 single point, 4 runs (170 atoms): 478 to 1,026 s each on 16 vCPUs (AMD EPYC, Intel Xeon)."]}